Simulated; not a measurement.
{"formula": "RbBa4Sb3O", "space_group": "I4/mcm", "property": "Seebeck coefficient against doping and temperature", "of": {"carriers": "electrons"}, "method": {"name": "Boltzmann equation at a constant relaxation time, on HSE06's bands with spin–orbit coupling, as our own script fitted them to its levels and r²SCAN's", "program": "The DFT code and BoltzTraP2 26.3.1", "known_error": "In our only tests with gaps over 1 eV in r²SCAN, on three oxides and TiCoSb, whose gaps reach 2.2 eV, it fell short of all 14 measured coefficients, typically by a third. Our checks add no k-points between the lines that a note describes, so a value can occasionally be off by several times what they show, above all where many bands cross near an edge, as in a supercell."}, "notes": ["Each mass is that of one parabolic band with as many electrons and the same conductivity or Seebeck coefficient.", "The values without an axis are for grains of all orientations side by side.", "While one sign of carrier conducts, the coefficient depends on how the relaxation time changes with energy, and not on its length. The second set of values has scattering in proportion to the density of states, which in doped crystals missed measurements by more, nearly always falling short, and sometimes had the wrong sign.", "The highest power factor is sought among the dopings of 10¹⁷ to 10²¹ per cm³ that give the coefficient the carriers' own sign, and leave the Fermi level within 0.5 eV of the gap.", "Doping only moves the Fermi level in the static crystal's bands, which is crude at 10²¹ per cm³. Phonon drag and polarons are left out, and whether the crystal can be so doped or so heated isn't calculated.", "The remaining notes are on the crystal's structure and ground state.", "Without spin–orbit coupling, a narrow gap in r²SCAN+rVV10 of a compound of Sb, Te, Hg or Tl can be too wide as well as too narrow."], "structure": {"cell": {"a": 8.954, "c": 16.461}, "sites": [["Rb", "4c", 0, 0, 0], ["Ba", "16l", 0.1577, 0.6577, 0.1549], ["Sb", "4a", 0, 0, 0.25], ["Sb", "8h", 0.3863, 0.8863, 0], ["O", "4b", 0, 0.5, 0.25]], "relaxed_in": "r²SCAN+rVV10", "starting_structure": "a calculated one from the Materials Project"}, "values": {"net_doping_per_cm3": [1e+18, 1e+19, 1e+20, 1e+21], "seebeck_coefficient_microvolt_per_K": {"300 K": [-706, -507, -309, -104], "600 K": [-741, -543, -343, -136], "900 K": [-754, -558, -358, -150]}, "seebeck_coefficient_with_scattering_by_density_of_states_microvolt_per_K": {"300 K": [-721, -523, -329, -137], "600 K": [-770, -572, -373, -164], "900 K": [-778, -583, -383, -173]}, "seebeck_coefficient_by_axis_microvolt_per_K": {"a": {"300 K": [-707, -509, -310, -105], "600 K": [-742, -543, -344, -136], "900 K": [-754, -558, -358, -150]}, "c": {"300 K": [-678, -479, -282, -94], "600 K": [-730, -531, -333, -131], "900 K": [-749, -553, -354, -149]}}, "conductivity_over_relaxation_time_1e18_per_ohm_m_s": {"300 K": [0.031, 0.31, 3.1, 30], "600 K": [0.029, 0.29, 2.9, 28], "900 K": [0.028, 0.28, 2.8, 27]}, "conductivity_over_relaxation_time_by_axis_1e18_per_ohm_m_s": {"a": {"300 K": [0.045, 0.45, 4.4, 43], "600 K": [0.042, 0.42, 4.2, 41], "900 K": [0.04, 0.4, 4.0, 38]}, "c": {"300 K": [0.0045, 0.045, 0.43, 3.5], "600 K": [0.0036, 0.036, 0.36, 3.3], "900 K": [0.0033, 0.033, 0.33, 3.1]}}, "undoped_seebeck_coefficient_microvolt_per_K": {"900 K": -416}, "undoped_seebeck_coefficient_with_scattering_by_density_of_states_microvolt_per_K": {"900 K": -304}, "undoped_seebeck_coefficient_by_axis_microvolt_per_K": {"a": {"900 K": -420}, "c": {"900 K": -313}}, "undoped_conductivity_over_relaxation_time_1e18_per_ohm_m_s": {"900 K": 0.0019}, "undoped_conductivity_over_relaxation_time_by_axis_1e18_per_ohm_m_s": {"a": {"900 K": 0.0027}, "c": {"900 K": 0.00024}}, "undoped_carriers_of_each_sign_per_cm3": {"900 K": 4.6e+16}, "fermi_level_above_the_conduction_band_bottom_eV": {"300 K": [-0.15, -0.09, -0.03, 0.05], "600 K": [-0.35, -0.23, -0.11, 0.04], "900 K": [-0.55, -0.37, -0.19, 0.02]}, "conductivity_mass_in_electron_masses": {"300 K": [0.9, 0.9, 0.91, 0.94], "600 K": [0.96, 0.96, 0.96, 0.99], "900 K": [1.0, 1.0, 1.0, 1.1]}, "seebeck_mass_in_electron_masses": {"300 K": [5.2, 5.2, 5.1, 3.8], "600 K": [3.4, 3.4, 3.3, 2.6], "900 K": [2.5, 2.5, 2.5, 2.0]}, "highest_power_factor_over_relaxation_time_1e10_W_per_m_K2_s": {"300 K": 43, "600 K": 59, "900 K": 64}, "doping_at_that_power_factor_per_cm3": {"300 K": 4e+20, "600 K": 6e+20, "900 K": 7e+20}, "seebeck_coefficient_at_that_power_factor_microvolt_per_K": {"300 K": -181, "600 K": -190, "900 K": -190}, "gap_of_these_bands_eV": 1.51}, "ground_state": {"method": "r²SCAN+rVV10", "program": "dft", "energy_above_hull_meV_per_atom": 0, "magnetic_order": "none"}, "notes_on_the_results": {"notes": ["The bands are r²SCAN's, corrected by a fit to HSE06's own levels at 33 k-points. Near the edges the fit misses a point that is left out of it by about 4 meV, on average.", "The bands have a gap of 1.51 eV, against a gap of 1.16 eV in r²SCAN with spin–orbit coupling.", "Within 0.3 eV of their bottom, the conduction bands have minima at a point near k = (0.29, 0.27, 0.02) (one valley). Here k is in the reciprocal axes of the conventional cell. Valleys with a barrier of under 15 meV between them count as one. Where two bands cross, the interpolation can make the crossing look like a valley.", "The sums count the calculated bands' states within 1.2 eV of the band edges, with BoltzTraP2's limit on the Fermi function's argument (fd._FD_XMAX) set to 60. For the second set, our script finds the mean squared velocity at each energy in bins of 0.005 meV, on up to eight randomly shifted k-meshes.", "BoltzTraP2 interpolated the bands from 415 k-points that symmetry leaves distinct, and misses further points near the edges by about 1 meV. The crystal's lattice planes lie up to 8.2 Å apart, so each k-point near a band edge was put on a line of 12 across the zone, at right angles to those planes. As a check, the sums were repeated with lines of half as many, and with a Fourier series that is smoother from one line to the next, each time with other random shifts. That changes the given tables of Seebeck coefficients and conductivities by 3% or less, with a coefficient's size taken as at least 86 μV/K and at most 500.", "The undoped values hang on the gap, and the coefficient above all on the assumption that electrons and holes have the same relaxation time. At 900 K they hold only for a perfect crystal, since a real one's defects can outnumber so few carriers. At 300 and 600 K so few carriers cross the gap that they aren't given."]}, "run_times": {"this_property": ["r²SCAN single point, 2 runs (18 atoms): 13 s (16 k-points) and 26 s (75 k-points) on 4 vCPUs (AMD EPYC).", "r²SCAN single point with band energies, 3 runs (18 atoms, 16 k-points): from 14 s (bands at 32 k-points) to 19 s (bands at 33 k-points) on 16 vCPUs (AMD EPYC), summing to 49 s.", "r²SCAN+SOC single point with band energies, 10 runs (18 atoms, 16 k-points): from 20 s (bands at 3 k-points) to 2.0 min (bands at 57 k-points) on 16 vCPUs (Intel Xeon), summing to 12 min.", "Gaussian-process model of a hybrid's correction to the bands, 3 runs: 3 s each on 4 vCPUs (AMD EPYC), summing to 9 s.", "HSE06+SOC single point with band energies, 5 runs (18 atoms, 9 k-points, bands at 6 k-points, light settings): 1.9 to 2.9 min each on 32 vCPUs (Intel Xeon), summing to 13 min.", "r²SCAN+SOC single point with band energies, 2 runs (18 atoms, 16 k-points, bands at 56 k-points): 2.2 to 3.2 min each on 16 vCPUs (Intel Xeon).", "BoltzTraP2, band interpolation and Boltzmann transport, 3 runs (18 atoms, 19 bands): from 10 s to 17 s (both of those: 415 irreducible k-points) on 4 vCPUs (AMD EPYC), summing to 38 s.", "BoltzTraP2, band interpolation and search for valleys (18 atoms, 19 bands, 309 irreducible k-points): 4 s on 4 vCPUs (AMD EPYC).", "Together these used 12 vCPU-hours."]}}